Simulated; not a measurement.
{"formula": "Pt2Sc2O7", "space_group": "Fd-3m", "property": "core-level shift in X-ray photoemission", "of": {"line": "Pt 4f", "reference": "platinum, in space group 225"}, "method": {"name": "r²SCAN without spin–orbit coupling, with a core electron taken out of one atom in a supercell of 88 atoms, and the valence electrons relaxed (ΔSCF). Our own script subtracts the reference crystal's result", "program": "VASP 6.6.1, with our DFT code and pydefect 0.10.1 for a charged supercell's images", "known_error": "In our tests on 16 lines of oxides with a gap, 11 shifts were 0.4 to 1.5 eV above the measured ones, by 1.1 on average, and the others, which were Ti's and those of the narrow-gap Bi₂O₂Se, were up to 0.8 below them."}, "notes": ["The hole leaves the supercell charged. The screening part includes a correction of +0.31 eV for its periodic images, with the electrons' permittivity of 6.7 that our DFT code gives in r²SCAN.", "Counted from the valence band's top, as the known error's measurements of such crystals are too, a shift tells as much of that top as of the atom's charge. Counted from the Fermi level, as most spectra are, the line would lie higher by up to that top's real distance from the conduction band. The top is r²SCAN's, whose error differs between kinds of state, so a small shift between two crystals with unlike tops may be the functional's.", "A positive shift is a higher binding energy than the reference's. The initial-state part is from the level's depth in the ground state, and the screening part is positive where the hole is screened less well than in the reference. Satellites, vibrations and surfaces are left out.", "The level's depth is from the crystal's own cell, and the screening part from two runs of the supercell with the same settings, with the hole and without. There the hole's atom is a species of its own, and the others may have softer PAW files.", "The reference was calculated at its measured structure.", "The remaining notes are on the crystal's structure and ground state.", "In our tests on compounds of Rh, Ir, Pd, Pt or Au with oxygen or a halogen, the gap in r²SCAN was typically 30 to 50% narrower than HSE06's, which may itself be too wide."], "values": {"binding_energy_from_the_valence_band_top_eV": 73.3, "binding_energy_shift_eV": 2.23, "initial_state_part_eV": 0.71, "screening_part_eV": 1.51, "counted_from": "the valence band's top", "reference_counted_from": "the Fermi level"}, "structure": {"origin_choice": 2, "cell": {"a": 9.86}, "sites": [["Pt", "16c", 0, 0, 0], ["Sc", "16d", 0.5, 0.5, 0.5], ["O", "8b", 0.375, 0.375, 0.375], ["O", "48f", 0.3486, 0.125, 0.125]], "relaxed_in": "r²SCAN", "starting_structure": "a calculated one from the Materials Project"}, "ground_state": {"method": "r²SCAN", "program": "our DFT code", "energy_above_hull_meV_per_atom": 0, "magnetic_order": "none"}, "run_times": {"this_property": ["Our DFT code, r²SCAN DFPT permittivity and Born charges with their ground state (22 atoms, 5×5×5 k-mesh, further k-points of its own for the field's response): 16 s on 16 vCPUs (AMD EPYC).", "pydefect, image-charge correction: 2 s on 4 vCPUs (AMD EPYC).", "Its runs, timed or not, include those on its reference."]}}